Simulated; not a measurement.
{"material": "amorphous In₆₈Al₂₀Si₆Sn₆ oxide", "nominal_atomic_percent": {"Al": 7.81, "In": 26.56, "O": 60.94, "Si": 2.34, "Sn": 2.34}, "how_its_cells_were_made": "The learned potential PET-MAD-S 1.6 cooled 6 melts of about 99 atoms (starting temperature 3200 to 3500 K) at 69 to 78 K/ps, with its pressure corrected to DFT's, to 45% of their starting temperature, and then to 300 K in a few ps. VASP, in r²SCAN+rVV10 without spin, then relaxed each glass's atoms and volume at 0 K. Springs kept the hot anions from pairing. So fast a quench leaves more disorder than a real glass has, and the composition may really crystallise or unmix.", "cell": "Number 1 of 6. One cell's values scatter about the glass's.", "atoms_in_the_cell": {"Al": 8, "In": 26, "O": 59, "Si": 2, "Sn": 2}, "structure": {"method": "A learned potential's quench, last relaxed in r²SCAN+rVV10 by our DFT code.", "cubic_cell_side_angstrom": 10.787, "positions_angstrom": {"Al": [[8.85, 9.41, 0.64], [2.62, 6.13, 0.79], [3.13, 8.21, 9.18], [1.16, 1.3, 1.38], [1.79, 0.35, 8.8], [2.22, 2.72, 7.23], [4.72, 3.78, 10.22], [4.42, 9.9, 5.0]], "In": [[2.13, 4.59, 4.12], [9.37, 10.65, 3.33], [1.04, 8.16, 6.47], [4.19, 1.62, 3.2], [10.5, 5.16, 7.03], [10.49, 2.61, 4.75], [5.87, 7.68, 7.31], [7.69, 10.71, 8.4], [7.67, 4.24, 9.97], [6.96, 1.89, 5.18], [8.11, 6.54, 1.53], [6.37, 9.94, 2.61], [1.5, 10.35, 4.3], [7.47, 2.34, 1.64], [7.59, 5.07, 4.77], [9.98, 1.44, 9.92], [2.94, 5.71, 6.82], [5.31, 4.75, 2.54], [0.26, 7.7, 2.83], [2.41, 9.6, 0.8], [4.76, 0.46, 7.68], [4.62, 0.66, 0.1], [1.78, 3.69, 9.98], [5.55, 7.76, 0.22], [10.5, 4.53, 1.64], [8.69, 8.3, 5.59]], "O": [[9.13, 5.18, 8.72], [3.7, 2.37, 10.03], [5.83, 3.88, 8.8], [7.48, 8.47, 8.35], [1.94, 6.3, 2.59], [5.68, 1.17, 1.79], [4.99, 5.79, 7.22], [6.68, 3.29, 3.49], [10.12, 9.27, 1.88], [0.35, 2.65, 0.57], [1.07, 5.3, 0.33], [10.0, 7.31, 7.31], [2.45, 7.69, 10.73], [8.51, 4.35, 1.2], [9.35, 4.24, 5.57], [8.17, 0.24, 1.64], [3.89, 3.53, 7.03], [7.93, 9.33, 3.99], [6.6, 1.17, 7.06], [7.37, 6.8, 6.01], [3.5, 5.0, 10.44], [2.75, 8.72, 5.19], [0.64, 10.13, 7.76], [6.45, 3.83, 6.14], [0.61, 3.59, 3.18], [7.26, 8.56, 1.2], [2.05, 8.91, 2.71], [4.95, 8.76, 3.74], [5.84, 0.03, 9.38], [10.71, 8.72, 4.73], [9.7, 6.19, 2.82], [3.27, 0.47, 4.66], [5.03, 9.45, 6.59], [4.59, 9.5, 1.0], [5.91, 3.81, 0.7], [4.79, 7.76, 9.13], [6.78, 6.08, 3.11], [8.95, 10.01, 6.69], [9.05, 10.32, 9.93], [7.13, 6.31, 10.33], [8.73, 1.7, 4.13], [9.44, 7.7, 0.01], [3.02, 9.98, 9.38], [1.58, 4.44, 7.96], [1.12, 2.06, 8.72], [1.54, 3.13, 5.65], [2.86, 1.03, 7.44], [2.38, 7.45, 7.84], [3.75, 5.89, 4.69], [3.65, 3.59, 3.0], [8.11, 2.26, 10.32], [2.87, 0.9, 1.6], [1.16, 6.05, 5.68], [1.02, 0.23, 10.66], [0.13, 0.66, 5.59], [5.7, 0.41, 4.34], [0.47, 0.8, 2.92], [9.51, 1.34, 7.85], [4.29, 6.59, 1.69]], "Si": [[5.36, 4.19, 7.26], [10.23, 0.17, 6.98]], "Sn": [[8.78, 7.16, 9.04], [3.45, 7.5, 3.5]]}}, "density": {"method": "The volume that VASP's r²SCAN+rVV10 gave after the learned potential's quench.", "known_error": "It was 4% from the measured density (root mean square) in 45 oxide glasses and dense films.", "g_per_cm3": 5.87}, "thermal_conductivity": {"method": "Calculated by the harmonic theory of Allen and Feldman, in r²SCAN+rVV10 without spin, by our plane-wave PAW DFT code. That relaxed the cell's atoms again at its volume, to 0.003 eV/Å, and found its force constants by perturbation theory, at 500 eV and Γ. They were interpolated to 4×4×4 wavevectors, with the long-ranged forces of the Born charges. A mode's diffusivity sums its couplings to the others by the heat flux, and we gave that sum's delta function a Gaussian's standard deviation of 1.2 meV, which is four spacings of the lower half of the modes. The modes have Bose–Einstein statistics, and the structure is frozen at every temperature. Anharmonicity, the long free paths of sound waves, any electrons' heat and a film's interfaces are left out.", "known_error": "It usually reads low, and it failed its check on films. For about 55 bulk oxide glasses at room temperature, it gave a median 0.8 of the measured value, and 0.65 to 1.1 for eight in ten. About a quarter of those were measured as diffusivities, which we multiplied by our own heat capacities. For 19 oxide and nitride films the median was 0.8 too, but that range was 0.5 to 1.6, and it predicted the changes between one laboratory's films no better than assuming none. In–Zn and In–Ga–Zn oxides read 0.45 to 0.75, and no oxide of Hf or Zr could be checked. Other temperatures are nearly unchecked, and the cold values can be much lower still, as Si₃N₄'s was at 100 K.", "at_300_k_w_per_m_k": 0.733, "along_x_y_and_z_at_300_k_w_per_m_k": [0.758, 0.73, 0.71], "by_temperature_w_per_m_k": {"100 K": 0.4, "150 K": 0.532, "200 K": 0.624, "250 K": 0.688, "300 K": 0.733, "400 K": 0.786, "500 K": 0.816, "600 K": 0.833}}, "dielectric_response": {"method": "Perturbation theory in r²SCAN+rVV10 by our DFT code, on a shifted 2×2×2 mesh, with the ions' part from the harmonic modes at Γ. One soft mode can dominate that part in a cell.", "known_error": "These weren't themselves checked against measurements. In 356 oxide cells both constants were a median 2% above those of a method in VASP, whose static constant erred by about 25% against measured oxides. That one was 1.6 to 1.8 times too high for five of nine films with much La or Zr, and only 0.4 to 0.6 of the four highest measured constants, those of Nb₂O₅, SrTa₂O₆, LaLuO₃ and a bismuth borate.", "electronic_dielectric_constant": 3.91, "static_dielectric_constant": 12.2, "mean_born_charges_e": {"Al": 2.82, "In": 3.21, "O": -2.04, "Si": 3.26, "Sn": 3.79}}, "run_times": ["r²SCAN+rVV10 relaxation, perturbation theory with a field and Allen–Feldman sums in our DFT code (97 atoms): 689 s on 16 vCPUs (AMD EPYC)."]}